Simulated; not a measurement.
{"formula": "LaSnSe", "space_group": "P4/nmm", "property": "plasma frequency and Fermi velocity", "method": {"name": "r²SCAN+rVV10", "program": "Our DFT code and BoltzTraP2 26.3.1", "known_error": "In our tests on 28 metals, its plasma frequencies missed the measured ones by 13% in the median and were mostly too high, most of all in the magnets Fe and FeSn, at 1.7 and 2.6 times the measured."}, "notes": ["BoltzTraP2 interpolated the bands from 13888 irreducible k-points. The sums over the Fermi surface are at 300 K, without spin–orbit coupling. The plasma frequency is Drude's, unscreened. All electrons are taken to have one mean free path λ, which isn't calculated. Correlations that make electrons heavier are left out."], "structure": {"origin_choice": 2, "cell": {"a": 4.206, "c": 9.571}, "sites": [["La", "2c", 0.25, 0.25, 0.3035], ["Sn", "2a", 0.75, 0.25, 0], ["Se", "2c", 0.25, 0.25, 0.6265]], "relaxed_in": "r²SCAN+rVV10", "starting_structure": "a calculated one from the Alexandria database"}, "values": {"plasma_frequency_eV": 4.83, "rms_fermi_velocity_1e5_m_per_s": 7.39, "resistivity_times_mean_free_path_1e-16_ohm_m2": 19.3, "lowest_plasma_frequency_eV": 1.28, "highest_plasma_frequency_eV": 5.85, "resistivity_times_mean_free_path_along_best_axis_1e-16_ohm_m2": 13.6, "resistivity_times_mean_free_path_along_worst_axis_1e-16_ohm_m2": 118}, "ground_state": {"method": "r²SCAN+rVV10", "program": "our DFT code", "energy_above_hull_meV_per_atom": 18, "magnetic_order": "none"}, "repeats": [{"of": "a sum over the Fermi surface", "report": ["Fermi surface at 300 K, on the structure that our DFT code relaxed, by BoltzTraP2 on VASP's bands in r²SCAN+rVV10 without spin–orbit coupling.", "The plasma frequency is 5.79 eV in the ab plane and 1.28 along c, with a root mean square of 4.78. The root-mean-square velocity is 7.31 × 10⁵ m/s. On its own k-mesh and at 300 K, this sum has 0.46 states per eV and atom at the Fermi level.", "With one mean free path for all electrons, the resistivity times that path is 13.7 × 10⁻¹⁶ Ω m² in the ab plane and 118 along c, with a harmonic mean of 19.5.", "Each run chooses its own uniform k-mesh, which here has 70,262 points, so part of any difference from another run may be the mesh's."], "run_times": {"this_calculation": ["BoltzTraP2, band interpolation and Boltzmann transport, 5 runs (6 atoms, 5 bands): from 6 s (56 irreducible k-points) to 28 s (1,904 irreducible k-points) on 4 vCPUs, summing to 56 s.", "BoltzTraP2, band interpolation and Boltzmann transport (6 atoms, 5 bands, 5,060 irreducible k-points): 2.4 min on 32 vCPUs (AMD EPYC)."]}}], "notes_on_the_results": {"notes": ["The plasma frequency is 5.85 eV in the ab plane and 1.28 along c, with a root mean square of 4.83. On their own k-mesh, these sums have 0.46 states per eV and atom at the Fermi level.", "The resistivity times λ is 13.6 × 10⁻¹⁶ Ω m² in the ab plane and 118 along c, with a harmonic mean of 19.3."]}, "run_times": {"this_property": ["Our DFT code, r²SCAN+rVV10 single point with band energies (6 atoms, 256 k-points, bands at 56 k-points): 11 s on 4 vCPUs (AMD EPYC).", "Our DFT code, r²SCAN+rVV10 single point with band energies, 17 runs (6 atoms, 256 k-points): from 7 s (bands at 126 k-points) to 43 s (bands at 2,530 k-points) on 16 vCPUs (AMD EPYC), summing to 5.9 min.", "BoltzTraP2, band interpolation and Boltzmann transport, 5 runs (6 atoms, 5 bands): from 5 s (126 irreducible k-points) to 26 s (1,904 irreducible k-points) on 4 vCPUs, summing to 53 s.", "BoltzTraP2, band interpolation and Boltzmann transport, 2 runs (6 atoms, 5 bands): 1.9 min (5,060 irreducible k-points) and 20 min (13,888 irreducible k-points) on 32 vCPUs (Intel Xeon).", "Together these used 13 vCPU-hours."]}}